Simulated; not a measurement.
{"series": "Ti(N(CH3)2)2Cl2* → Ti(N(CH3)2)Cl2* + N(CH3)2* on γ-TiAl(110)", "what_changes": "the layer that covers the face", "about": "These values are gathered from the members' own records, and the series may have further members that aren't given here. A pair of members is compared in the methods that have both. The methods disagree on it if two put it in opposite orders, each by more than any stated margin, and it's otherwise too close to tell if one is within that margin. Signs are counted likewise. A percentage is null where the mean size is within the margin. Agreement between methods doesn't show that they're right.", "quantities": [{"quantity": "the top above the free molecule, in eV", "methods_and_checks": ["Plane-wave PAW DFT. rev-vdW-DF2 made the structures and vibrations, from starts that learned potentials proposed, and r²SCAN+rVV10, optB88-vdW and RPBE are single points on those structures. optB88-vdW is close kin to rev-vdW-DF2, so their agreement shows little. RPBE has no dispersion, so it binds large fragments too weakly, to the slab and to each other. A star marks what is adsorbed. Energies are electronic, with no zero-point energy unless they say so. PET-MAD ran with D3 dispersion. A covered cell keeps its whole layer, and no barrier to getting through that is counted. Against 15 barriers of small molecules on Ru, Rh, Ir and NiAl, derived from measurements (three are those of functionals that match molecular beams, one of them RPBE), the mean absolute error was 0.41 eV (46% of the mean size) in rev-vdW-DF2, 0.50 (55%) in r²SCAN+rVV10, 0.35 (39%) in optB88-vdW and 0.16 (18%) in RPBE. On average rev-vdW-DF2 put the 7 from the gas 0.56 eV (77%) too low, the 5 splittings on the surface 0.29 eV (31%) too low and the 3 recombinations 0.28 eV (22%) too high. In rev-vdW-DF2, 29 differences between them of over 0.2 eV (0.87 on average) were 58% off, and 86% had the right sign. So rev-vdW-DF2 missed our pass mark (0.2 eV and 25%, with differences under 50% off and 85% right in sign). RPBE met it. Trends between faces are barely tested. No measured case had a halogen, a precursor or a large ligand, or was on Mo or a silicide. That check is of clean faces. Among spectators only two values were checked, water's binding among O on Ru and CO's barrier to burning among O on Rh (with 0.44 of a layer, against the measured 0.5), and the mean absolute error was 0.18 eV (20% of the mean size) in rev-vdW-DF2, 0.33 (37%) in r²SCAN+rVV10, 0.18 (21%) in optB88-vdW and 0.27 (30%) in RPBE. These are too few for a pass."], "members": [{"member": "none", "rev-vdW-DF2": -1.66, "r²SCAN+rVV10": -1.75, "optB88-vdW": -1.73, "RPBE": 0.13}, {"member": "CH3CH(CH2)CH3*, 5 in the cell, or 3.7 a nm² (CH3CH(CH2)CH3 is isobutyl, C4H9)", "note": "Its own record lists doubts. ", "rev-vdW-DF2": 1.58, "r²SCAN+rVV10": 1.45, "optB88-vdW": 1.28, "RPBE": 5.03}, {"member": "N(CH3)2*, 5 in the cell, or 3.7 a nm²", "note": "Its own record lists doubts. ", "r²SCAN+rVV10": 1.65, "optB88-vdW": 1.75, "RPBE": 5.68}, {"member": "C2H5*, 8 in the cell, or 5.8 a nm²", "note": "On the lowest proposed path DFT couldn't converge this step's saddle, so the barrier is only an estimate, which may be too high or too low. Its own record lists doubts. ", "rev-vdW-DF2": 2.67, "r²SCAN+rVV10": 2.64, "optB88-vdW": 2.43, "RPBE": 4.82}, {"member": "H*, 9 in the cell, or 6.6 a nm²", "note": "Its own record lists doubts.", "rev-vdW-DF2": -1.79, "r²SCAN+rVV10": -1.94, "optB88-vdW": -1.91, "RPBE": 0.05}, {"member": "Cl*, 10 in the cell, or 7.3 a nm²", "note": "Its own record lists doubts. ", "r²SCAN+rVV10": -0.09, "optB88-vdW": -0.13, "RPBE": 3.02}, {"member": "Al*, 24 in the cell, or 17.5 a nm²", "note": "Its own record lists doubts.", "rev-vdW-DF2": -1.16, "r²SCAN+rVV10": -1.37, "optB88-vdW": -1.25, "RPBE": 0.71}, {"member": "Ti*, 26 in the cell, or 19.0 a nm²", "note": "In DFT a rough band between a minimum of the reactants and one of the products showed no saddle above both, so the top is the highest minimum on it. Its own record lists doubts. ", "r²SCAN+rVV10": -7.04, "optB88-vdW": -6.32, "RPBE": -3.75}]}]}